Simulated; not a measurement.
{"material": "amorphous Ge₁₄Te₇₃Se₁₃", "nominal_atomic_percent": {"Ge": 14.0, "Se": 13.0, "Te": 73.0}, "how_its_cells_were_made": "A learned potential (a NEP) cooled 6 melts of about 100 atoms (starting temperature 1200 K) at 0.7 K/ps, under 0.3 GPa, and another, PET-MAD, annealed them. VASP, in r²SCAN+rVV10 without spin, then relaxed each glass's atoms and volume at 0 K. The melts were cooled under a load, which was chosen to bring six trial glasses near their measured densities. So fast a quench leaves more disorder than a real glass has, and the composition may really crystallise or unmix.", "cells": 6, "density": {"method": "The volume that VASP's r²SCAN+rVV10 gave after the learned potential's quench.", "known_error": "It was about 4% under the measured density in 32 chalcogenide glasses and films.", "g_per_cm3": 5.4}, "thermal_conductivity": {"method": "Calculated by the harmonic theory of Allen and Feldman, in r²SCAN+rVV10 without spin, by our plane-wave PAW DFT code. That relaxed each cell's atoms again at its volume, to 0.003 eV/Å, and found its force constants by perturbation theory, at 300 eV and Γ. They were interpolated to 4×4×4 wavevectors, with the long-ranged forces of the Born charges. Those forces are left out in cells 1, 3, 4, 5 and 6, where the filled and empty levels at that k-point, which may be a defect's, lie within 0.5 eV, and the levels there are smeared by 0.05 eV. A mode's diffusivity sums its couplings to the others by the heat flux, and we gave that sum's delta function a Gaussian's standard deviation of 0.27 to 0.29 meV, which is four spacings of the lower half of the modes. The modes have Bose–Einstein statistics, and the structure is frozen at every temperature. Anharmonicity, the long free paths of sound waves, any electrons' heat and a film's interfaces are left out.", "known_error": "It usually reads low, and it failed its check on changes. For about 35 chalcogenide glasses and films at room temperature, it gave a median of about 0.75 of the measured value, and 0.6 to 1.15 for eight in ten. Most bulk selenides read about 0.7, as did Ge₂Sb₂Te₅, the best-measured film, while one laboratory's films and two Te-rich glasses mostly read high. It followed the changes among bulk Ge–Ga–Se glasses, but among like tellurides it did worse than assuming none. Other temperatures are unchecked, and many such glasses soften or crystallise below 600 K.", "numerical_tests": "In tests on about ten chalcogenide cells, another k-point moved the value at 300 K by up to 4%, and the recommended 500 eV by about 1% at most. Leaving out the Born charges' forces lowered it by 2 to 6%. VASP's force constants, with our own sum, gave 7% more in one cell. Twice the atoms moved GeSe₂'s by −1 ± 3%.", "cautions": ["Some of these results are doubtful; see the notes after them."], "at_300_k_w_per_m_k": 0.13, "its_standard_error_over_the_cells": 0.002, "by_cell_at_300_k_w_per_m_k": {"1": 0.136, "2": 0.134, "3": 0.121, "4": 0.132, "5": 0.131, "6": 0.127}, "thermal_diffusivity_at_300_k_mm2_per_s": 0.113, "by_temperature_w_per_m_k": {"100 K": 0.124, "150 K": 0.128, "200 K": 0.129, "250 K": 0.13, "300 K": 0.13, "400 K": 0.131, "500 K": 0.131, "600 K": 0.131}, "notes_on_the_results": {"cautions": ["In cell 4, some interpolated modes away from Γ are imaginary, and are left out."]}}, "minimum_thermal_conductivity": {"method": "Cahill and Pohl's formula, for comparison, with the speeds of sound from Voigt's averages of VASP's r²SCAN+rVV10 elastic constants. For those a learned potential proposed how the ions follow a strain.", "known_error": "It reads high. For about 35 chalcogenides, the value at 300 K was a median 1.3 times the measured one, and 1.1 to 2.1 for eight in ten. Such cells' Young's moduli average about 14% under the measured ones, so the speeds are probably a little low.", "longitudinal_and_transverse_speeds_km_per_s": [2.18, 1.18], "at_300_k_w_per_m_k": 0.23, "at_high_temperature_w_per_m_k": 0.24}, "thermodynamics": {"method": "Our harmonic sums over the same r²SCAN+rVV10 modes of our DFT code, at constant volume.", "known_error": "They weren't checked against measurements. They leave out anharmonicity, expansion, the glass transition and the configurational entropy.", "heat_capacity_j_per_g_k": {"100 K": 0.177, "150 K": 0.197, "200 K": 0.206, "250 K": 0.211, "300 K": 0.213, "400 K": 0.216, "500 K": 0.217, "600 K": 0.218}, "vibrational_entropy_at_300_k_j_per_k_and_mole_of_atoms": 48.6, "zero_point_energy_mev_per_atom": 19.4}, "vibrations": {"method": "Our sums over the same harmonic r²SCAN+rVV10 modes and Allen–Feldman diffusivities of our DFT code, with the cells pooled. A participation ratio is 1 where all atoms share a mode's energy equally.", "known_error": "They weren't checked against measurements. In four cells of various glasses, VASP's wavenumbers agreed within about 5 cm⁻¹ (root mean square). So small a cell describes the lowest band poorly, and overstates a localised mode's participation ratio.", "columns": ["per cent of the modes", "their mean diffusivity in mm²/s", "per cent of the conductivity at 300 K", "their mean participation ratio at Γ", "per cent of the infrared intensity at Γ, by the Born charges of cell 2"], "by_wavenumber_per_cm": {"0 to 20": [3.9, 0.439, 15.5, 0.42, 1.2], "20 to 40": [12.7, 0.249, 28.8, 0.45, 6.6], "40 to 60": [15.7, 0.172, 24.5, 0.46, 8.0], "60 to 80": [15.4, 0.12, 16.8, 0.43, 13.2], "80 to 100": [11.4, 0.074, 7.6, 0.32, 13.3], "100 to 120": [6.1, 0.043, 2.4, 0.18, 11.8], "120 to 140": [6.0, 0.028, 1.5, 0.15, 8.4], "140 to 160": [8.0, 0.024, 1.7, 0.15, 6.6], "160 to 180": [6.3, 0.014, 0.8, 0.09, 4.2], "180 to 200": [2.2, 0.004, 0.1, 0.04, 3.0], "200 to 220": [3.2, 0.004, 0.1, 0.04, 5.0], "220 to 240": [3.5, 0.005, 0.1, 0.05, 5.2], "240 to 260": [2.4, 0.004, 0.1, 0.06, 7.1], "260 to 280": [1.9, 0.008, 0.1, 0.06, 5.0], "280 to 300": [1.2, 0.002, 0.0, 0.04, 1.4], "300 to 320": [0.1, 0.0, 0.0, 0.03, 0.0]}}, "run_times": ["r²SCAN+rVV10 relaxation, perturbation theory and Allen–Feldman sums in our DFT code, 5 runs (100 atoms): 3,195 to 3,701 s each on 16 vCPUs (AMD EPYC).", "r²SCAN+rVV10 relaxation, perturbation theory with a field and Allen–Feldman sums in our DFT code (100 atoms): 3,790 s on 16 vCPUs (AMD EPYC)."]}